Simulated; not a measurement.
{"formula": "Ba3Zn2In2Sn4", "space_group": "P-3m1", "property": "electric field gradients and quadrupole couplings", "method": {"name": "r²SCAN", "program": "dft", "known_error": "In our tests on 74 crystals, 83 quadrupole couplings of various elements lay typically 10% from the measured ones, and within 25% four times in five, though small ones can be far off."}, "notes": ["The gradients are for atoms at rest. Vzz is the tensor's principal value of largest size. A coupling is the size of eQVzz/h, for the isotope's tabulated quadrupole moment Q (Stone, IAEA, INDC(NDS)-0833, 2021). A site's number counts its element's sites in the structure's order.", "Spin–orbit coupling is left out, which can move the gradients at and beside In and Sn. In our tests it moved some heavy elements' by next to nothing, and Bi's in Bi₂Se₃ by over half."], "values": {"sites": {"Ba1": {"Vzz_1e21_V_per_m2": -0.93, "asymmetry": 0.0, "isotope": "137Ba", "quadrupole_coupling_size_MHz": 5.31, "highest_NQR_line_MHz": 2.66}, "Ba2": {"Vzz_1e21_V_per_m2": -0.08, "asymmetry": 0.0, "isotope": "137Ba", "quadrupole_coupling_size_MHz": 0.448, "highest_NQR_line_MHz": 0.224}, "Zn": {"Vzz_1e21_V_per_m2": 9.28, "asymmetry": 0.0, "isotope": "67Zn", "quadrupole_coupling_size_MHz": 27.4, "highest_NQR_line_MHz": 8.21}, "In": {"Vzz_1e21_V_per_m2": 4.56, "asymmetry": 0.0, "Vzz_axis": "along c (towards a neighbouring Sn)", "isotope": "115In", "quadrupole_coupling_size_MHz": 85.1, "highest_NQR_line_MHz": 14.2}, "Sn1": {"Vzz_1e21_V_per_m2": -2.21, "asymmetry": 0.0}, "Sn2": {"Vzz_1e21_V_per_m2": -10.3, "asymmetry": 0.0}}}, "structure": {"cell": {"a": 4.772, "c": 18.139}, "sites": [["Ba", "1a", 0, 0, 0], ["Ba", "2c", 0, 0, 0.2708], ["Zn", "2d", "1/3", "2/3", 0.1368], ["In", "2d", "1/3", "2/3", 0.561], ["Sn", "2d", "1/3", "2/3", 0.3916], ["Sn", "2d", "1/3", "2/3", 0.8649]], "relaxed_in": "r²SCAN", "starting_structure": "a calculated one from the Alexandria database"}, "ground_state": {"method": "r²SCAN", "program": "dft", "energy_above_hull_meV_per_atom": 53, "magnetic_order": "none"}, "notes_on_the_results": {"notes": ["By Löwdin's projections, In's p orbital along the axis of Vzz holds 0.60 electrons, and the two across it 0.63 each on average. These counts move charge from anions to cations, so they compare only between sites with like neighbours, and to about 0.03 electron. In our tests an imbalance of under 0.2 electron followed the gradient poorly.", "At Ba1, Ba2, Zn, Sn1 and Sn2, a coarser mesh of k-points may change the gradient by up to a quarter, or by 0.04 × 10²¹ V/m² where it is small."]}, "run_times": {"this_property": ["r²SCAN single point with electric field gradients (11 atoms, 676 k-points): 15 s on 16 vCPUs (AMD EPYC).", "r²SCAN single point with electric field gradients (11 atoms, 324 k-points): 27 s on 4 vCPUs (AMD EPYC).", "r²SCAN single point (11 atoms, 324 k-points): 37 s on 4 vCPUs (AMD EPYC).", "Together these used 8.3 vCPU-minutes."]}}